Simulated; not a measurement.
{"material": "amorphous SiO₂/largely crystalline HfO₂ with an oxide layer of 50% B and 50% Y", "family": "dipole layers between amorphous silica and largely crystalline hafnia", "design": {"dopant": "B", "codopant": "Y", "share": 50}, "added_cations_1e14_per_cm2": {"B": 3.63, "Y": 3.63}, "method": "Learned potentials made this structure. NEP89 quenched the two films, and PET-MAD relaxed them, and then, with every mass set to 25 u, melted the middle of the stack at 5000 K, held it at 3200 K for 4.5 ps, cooled it to 1400 K in 9 ps and then to 100 K, and relaxed it. r²SCAN at 500 eV (PAW, Γ point, dipole correction) then relaxed it for up to 12 steps, towards 0.12 eV/Å. Atoms tagged 0 stayed where the potentials put them, and those tagged 2 moved as one body. The undoped stacks' and crystalline oxides' values were calculated beforehand in the DFT code, with the same PAW files. A threshold shift is the vacuum step of a blank, which is the same stack with a layer of HfO₂, less this stack's.", "check_against_measurements": "This method missed its check: for six elements, differences between mean shifts were 0.32 V off, where 0.25 was allowed and predicting no change gives 0.44. That supports a large change's direction, and not its size. The other quantities are unchecked. No measured shift was compared for B. Measured with Y alone, in other stacks: −0.14 V for 0.1 nm of its oxide, and −0.22 V for 0.7 nm (Zheng et al., IEEE Transactions on Electron Devices, 2022).", "limits": "There is no silicon channel, gate metal or fixed charge, and the layer was put at the interface by hand. The potentials have no explicit long-range electrostatics. PET-MAD's energies favour large dipoles more than r²SCAN's do, so it probably exaggerates differences between layers. The slab's free faces can set its gap. The melt's height is fixed by an assumed volume for each oxide, which the added thickness mostly repeats.", "note": "This is one small glass. Its step scatters from glass to glass by 0.6 to 1.2 V, depending on the layer, so only the mean of many is a prediction. A state's shares are as the DFT code divides it among the atoms, and another division would give other shares.", "zero_of_the_shifts": "The blank only adds HfO₂ to HfO₂, which should shift nothing, yet its vacuum step lies 0.26 ± 0.05 V from that of the stack with no layer, for an unknown cause. So the zero of these shifts is unsure by about that much, and those from the blank were mostly more negative than the measured ones. This layer's mean shift is negative from the blank and positive from the stack with no layer, so the calculation doesn't show which way it moves a threshold.", "threshold_shift_of_all_cells_V": {"mean": -0.194, "standard_error": 0.08, "cells": 128, "mean_from_the_stack_with_no_layer": 0.071}, "r2SCAN": {"vacuum_step_hafnia_less_silica_eV": -0.441, "slab_gap_eV": 4.13, "highest_filled_state_shares": {"Si": 0.0, "O": 0.95, "Hf": 0.05, "B": 0.0, "Y": 0.0}, "lowest_empty_state_shares": {"Si": 0.0, "O": 0.46, "Hf": 0.52, "B": 0.0, "Y": 0.01}, "threshold_shift_V": -1.186, "largest_force_left_eV_per_angstrom": 0.094, "dopants": {"B": {"effective_coordination_number": 2.96, "oxygen_bond_angstrom": 1.365, "share_of_its_oxygens_on_Si": 0.42, "share_of_its_oxygens_on_Hf": 0.5}, "Y": {"effective_coordination_number": 5.31, "oxygen_bond_angstrom": 2.274, "share_of_its_oxygens_on_Si": 0.37, "share_of_its_oxygens_on_Hf": 0.74}}, "Si_O_Si_bridges": 41, "oxygens_on_one_Si": 14, "O_O_bonds": 0}, "structure_from_the_learned_potentials": {"cell_angstrom": [10.5, 10.5, 29.0], "elements": "Si Si O O Si O O Si O Si Si Si O O O O Si Si O O O O Si O O O O O Si O Si O O O O O Si O Si O Si O O O O O O O O O Si O Si Si Si Si O Si O O O O O Si Si O O O O O O Si O O O O O O Hf O O O O O Hf O O Hf O Hf O O Hf O O O Hf Hf O Hf Hf O O Hf O O O O Hf Hf O Hf Hf Hf O O O O Hf O O O O O O O Hf O Hf Hf O O Hf O O O O Hf Hf Hf O Hf O O O O O O B O O O O B O B O Y Y Y O Y O B", "tags": "10011110111001011101001010100101101010011100011111101000111000010011101011221221211222222111112112122221121222212121111222111111212221212121112211111111111111111111", "positions_angstrom": [[5.174, 8.59, 13.873], [10.06, 7.42, 6.376], [2.42, 7.739, 7.515], [3.655, 8.154, 9.888], [8.605, 4.029, 13.513], [0.922, 3.402, 9.667], [6.711, 3.702, 10.533], [6.4, 3.985, 6.923], [6.786, 1.102, 11.076], [2.509, 3.847, 16.674], [6.664, 2.603, 11.777], [7.18, 6.887, 6.07], [9.618, 8.591, 7.428], [3.125, 2.985, 15.379], [2.889, 2.609, 8.439], [0.704, 9.336, 9.87], [2.03, 3.987, 10.734], [7.998, 3.712, 9.54], [6.654, 5.325, 5.98], [1.213, 5.31, 11.219], [2.307, 5.9, 5.719], [6.117, 7.909, 5.339], [3.524, 7.757, 11.471], [0.992, 3.598, 6.913], [3.581, 4.175, 10.199], [8.722, 7.001, 5.51], [10.02, 7.147, 10.993], [6.251, 1.048, 8.487], [8.091, 9.01, 7.793], [3.997, 6.277, 11.807], [3.432, 8.661, 8.365], [2.102, 3.052, 12.056], [1.615, 7.282, 15.832], [0.709, 1.144, 8.36], [4.438, 8.734, 12.423], [4.889, 4.062, 7.492], [10.082, 5.535, 11.182], [2.571, 5.163, 8.193], [4.986, 8.916, 5.964], [1.916, 7.981, 11.86], [1.576, 0.116, 9.345], [10.208, 9.324, 12.353], [0.806, 8.001, 5.472], [0.138, 6.085, 7.137], [6.625, 2.439, 6.342], [4.746, 1.0, 15.391], [8.466, 2.13, 9.388], [9.724, 5.037, 12.728], [8.111, 2.874, 12.508], [9.13, 4.744, 10.138], [1.902, 1.44, 12.198], [2.778, 10.134, 8.358], [0.474, 8.469, 11.237], [1.266, 2.675, 8.248], [3.678, 4.028, 8.559], [6.469, 0.862, 6.862], [2.882, 1.045, 13.451], [3.194, 1.418, 14.989], [5.448, 3.007, 12.714], [7.447, 4.266, 8.122], [7.717, 10.283, 6.806], [4.834, 8.659, 7.571], [3.55, 8.438, 5.278], [7.426, 0.836, 9.595], [1.484, 5.181, 6.967], [7.299, 7.582, 7.556], [9.52, 6.139, 15.372], [7.995, 9.806, 9.272], [7.347, 5.015, 13.883], [5.354, 0.035, 5.937], [2.195, 0.78, 10.727], [2.321, 7.546, 5.9], [8.182, 8.276, 16.077], [6.919, 2.466, 18.327], [3.499, 4.325, 23.671], [5.944, 7.819, 23.719], [4.487, 0.193, 18.612], [6.264, 6.067, 21.907], [7.38, 0.819, 22.187], [8.652, 9.968, 17.643], [3.543, 6.064, 21.71], [7.611, 4.517, 16.481], [9.87, 8.019, 19.247], [8.797, 9.567, 21.71], [7.381, 4.318, 22.193], [8.751, 7.819, 23.668], [3.498, 0.82, 23.662], [2.132, 7.816, 22.188], [5.939, 0.814, 23.712], [9.703, 4.352, 16.598], [7.626, 6.385, 18.071], [7.663, 0.721, 20.094], [6.038, 7.515, 18.582], [10.195, 5.776, 17.969], [8.745, 0.821, 23.663], [7.603, 4.41, 19.843], [3.228, 6.014, 19.49], [10.045, 6.067, 23.296], [6.435, 9.139, 17.465], [2.132, 4.318, 22.193], [4.797, 9.565, 23.29], [6.262, 2.569, 21.904], [1.017, 9.568, 21.909], [7.41, 6.38, 15.499], [2.188, 0.808, 20.087], [5.943, 4.314, 23.722], [5.187, 5.697, 19.308], [8.791, 2.572, 21.71], [4.794, 6.066, 23.298], [2.129, 0.819, 22.191], [3.542, 2.575, 21.712], [9.012, 6.148, 19.551], [7.384, 7.817, 22.192], [5.49, 1.412, 17.473], [1.013, 6.066, 21.901], [10.187, 1.074, 19.583], [3.007, 5.253, 17.443], [7.364, 7.86, 20.082], [1.238, 2.61, 19.568], [8.749, 4.325, 23.668], [3.545, 9.565, 21.706], [1.012, 2.568, 21.901], [1.944, 2.804, 17.765], [2.325, 7.754, 20.087], [2.288, 4.338, 20.073], [9.415, 2.576, 17.473], [9.132, 9.885, 19.68], [3.412, 5.694, 14.618], [10.044, 9.566, 23.298], [6.318, 4.445, 18.052], [0.694, 7.815, 23.718], [0.688, 0.819, 23.72], [4.794, 2.567, 23.297], [5.628, 6.3, 16.646], [0.692, 4.315, 23.719], [10.16, 3.839, 19.751], [3.501, 7.818, 23.661], [3.005, 9.627, 19.348], [10.043, 2.568, 23.295], [3.607, 6.976, 16.181], [2.377, 0.581, 16.082], [8.618, 2.516, 19.485], [6.268, 9.566, 21.899], [8.791, 6.069, 21.71], [0.264, 10.025, 16.011], [3.976, 7.776, 18.229], [1.702, 9.544, 17.79], [6.09, 9.942, 14.089], [7.717, 9.153, 17.024], [0.399, 1.103, 12.628], [1.146, 4.39, 15.862], [4.765, 3.245, 17.422], [9.053, 0.273, 13.822], [5.967, 0.398, 15.015], [9.349, 3.304, 14.756], [1.452, 10.229, 16.61], [6.092, 7.226, 14.009], [9.149, 1.068, 15.756], [5.052, 5.13, 13.217], [10.349, 7.894, 16.965], [4.124, 8.549, 15.097], [1.171, 5.874, 14.28], [6.914, 0.854, 15.89], [10.017, 0.064, 12.952]]}, "structure_after_r2SCAN": {"cell_angstrom": [10.5, 10.5, 29.0], "elements": "Si Si O O Si O O Si O Si Si Si O O O O Si Si O O O O Si O O O O O Si O Si O O O O O Si O Si O Si O O O O O O O O O Si O Si Si Si Si O Si O O O O O Si Si O O O O O O Si O O O O O O Hf O O O O O Hf O O Hf O Hf O O Hf O O O Hf Hf O Hf Hf O O Hf O O O O Hf Hf O Hf Hf Hf O O O O Hf O O O O O O O Hf O Hf Hf O O Hf O O O O Hf Hf Hf O Hf O O O O O O B O O O O B O B O Y Y Y O Y O B", "tags": "10011110111001011101001010100101101010011100011111101000111000010011101011221221211222222111112112122221121222212121111222111111212221212121112211111111111111111111", "positions_angstrom": [[5.108, 8.603, 13.746], [10.06, 7.42, 6.376], [2.42, 7.739, 7.515], [3.618, 8.116, 9.856], [8.5, 4.037, 13.393], [0.9, 3.413, 9.647], [6.61, 3.638, 10.449], [6.4, 3.985, 6.923], [6.727, 1.054, 11.056], [2.356, 3.861, 16.425], [6.575, 2.564, 11.718], [7.18, 6.887, 6.07], [9.618, 8.591, 7.428], [3.007, 2.98, 15.162], [2.889, 2.609, 8.439], [0.683, 9.311, 9.806], [1.998, 3.985, 10.728], [7.952, 3.668, 9.533], [6.654, 5.325, 5.98], [1.158, 5.296, 11.216], [2.307, 5.9, 5.719], [6.117, 7.909, 5.339], [3.459, 7.722, 11.424], [0.992, 3.598, 6.913], [3.551, 4.167, 10.197], [8.722, 7.001, 5.51], [9.977, 7.131, 10.888], [6.251, 1.048, 8.487], [8.091, 9.01, 7.793], [3.93, 6.245, 11.734], [3.432, 8.661, 8.365], [2.045, 3.026, 12.025], [1.481, 7.336, 15.648], [0.709, 1.144, 8.36], [4.357, 8.745, 12.31], [4.889, 4.062, 7.492], [10.024, 5.526, 11.115], [2.571, 5.163, 8.193], [4.986, 8.916, 5.964], [1.847, 7.932, 11.811], [1.557, 0.099, 9.318], [10.159, 9.306, 12.271], [0.806, 8.001, 5.472], [0.138, 6.085, 7.137], [6.625, 2.439, 6.342], [4.658, 0.981, 15.246], [8.452, 2.097, 9.395], [9.621, 5.056, 12.642], [8.041, 2.882, 12.377], [9.078, 4.716, 10.091], [1.823, 1.415, 12.133], [2.778, 10.134, 8.358], [0.427, 8.449, 11.165], [1.266, 2.675, 8.248], [3.678, 4.028, 8.559], [6.469, 0.862, 6.862], [2.788, 0.954, 13.355], [3.11, 1.393, 14.868], [5.367, 2.957, 12.661], [7.447, 4.266, 8.122], [7.717, 10.283, 6.806], [4.834, 8.659, 7.571], [3.55, 8.438, 5.278], [7.408, 0.806, 9.602], [1.484, 5.181, 6.967], [7.299, 7.582, 7.556], [9.403, 6.16, 15.208], [7.983, 9.783, 9.271], [7.235, 5.001, 13.756], [5.354, 0.035, 5.937], [2.167, 0.763, 10.683], [2.321, 7.546, 5.9], [8.065, 8.331, 15.794], [6.787, 2.475, 18.072], [3.26, 4.327, 23.405], [5.705, 7.821, 23.452], [4.374, 0.133, 18.481], [6.025, 6.069, 21.64], [7.142, 0.821, 21.92], [8.529, 9.965, 17.397], [3.304, 6.066, 21.444], [7.522, 4.519, 16.336], [9.663, 8.026, 19.049], [8.558, 9.569, 21.443], [7.142, 4.32, 21.926], [8.512, 7.821, 23.401], [3.259, 0.822, 23.395], [1.893, 7.818, 21.922], [5.7, 0.817, 23.445], [9.606, 4.36, 16.43], [7.512, 6.502, 17.751], [7.442, 0.715, 19.817], [5.87, 7.535, 18.317], [10.094, 5.808, 17.768], [8.506, 0.823, 23.397], [7.404, 4.448, 19.551], [3.055, 6.008, 19.253], [9.806, 6.069, 23.029], [6.295, 9.157, 17.178], [1.893, 4.32, 21.926], [4.558, 9.567, 23.024], [6.024, 2.571, 21.638], [0.778, 9.57, 21.642], [7.314, 6.404, 15.357], [1.989, 0.825, 19.815], [5.704, 4.316, 23.456], [5.019, 5.717, 19.047], [8.552, 2.574, 21.444], [4.556, 6.068, 23.032], [1.89, 0.821, 21.924], [3.303, 2.577, 21.446], [8.842, 6.145, 19.294], [7.145, 7.819, 21.926], [5.379, 1.344, 17.323], [0.774, 6.068, 21.635], [9.983, 1.084, 19.384], [2.872, 5.24, 17.208], [7.127, 7.866, 19.829], [1.035, 2.628, 19.304], [8.51, 4.327, 23.402], [3.306, 9.567, 21.44], [0.773, 2.57, 21.635], [1.733, 2.84, 17.501], [2.124, 7.741, 19.825], [2.087, 4.342, 19.809], [9.329, 2.575, 17.29], [8.938, 9.9, 19.445], [3.242, 5.723, 14.431], [9.805, 9.568, 23.031], [6.11, 4.433, 17.791], [0.455, 7.817, 23.452], [0.449, 0.821, 23.453], [4.555, 2.57, 23.031], [5.463, 6.232, 16.414], [0.453, 4.317, 23.452], [9.955, 3.878, 19.536], [3.262, 7.82, 23.394], [2.831, 9.629, 19.152], [9.804, 2.57, 23.029], [3.453, 7.003, 15.993], [2.324, 0.582, 15.999], [8.432, 2.532, 19.254], [6.029, 9.568, 21.632], [8.552, 6.071, 21.443], [0.188, 10.077, 15.743], [3.806, 7.79, 17.99], [1.489, 9.534, 17.607], [6.009, 9.962, 13.922], [7.583, 9.178, 16.752], [0.301, 1.102, 12.507], [1.018, 4.414, 15.602], [4.602, 3.159, 17.227], [8.895, 0.291, 13.613], [5.889, 0.42, 14.842], [9.237, 3.295, 14.617], [1.334, 10.242, 16.429], [6.003, 7.234, 13.866], [9.056, 1.086, 15.558], [4.94, 5.086, 13.163], [10.196, 7.941, 16.768], [4.044, 8.575, 14.956], [1.032, 5.952, 14.081], [6.836, 0.898, 15.693], [9.908, 0.066, 12.814]]}, "run_times": ["melt and quench of 2 cells with the learned potential PET-MAD, 64 runs (164 atoms): 2,114 to 5,485 s each on 4 vCPUs (AMD EPYC, Intel Xeon).", "r²SCAN relaxation, 128 runs (164 atoms): 118 to 1,173 s each on 16 vCPUs (AMD EPYC, Intel Xeon).", "HSE06 single point, 4 runs (164 atoms): 602 to 1,145 s each on 16 vCPUs (Intel Xeon)."]}